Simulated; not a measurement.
{"formula": "TiFe6Al6", "space_group": "Immm", "property": "surface energy and work function", "of": {"face": "(0 1 1)", "terminations": ["2 Fe, with 2 Al at 0.99 Å beneath it as cut", "2 Al, with Fe at 0.55 Å beneath it as cut"]}, "method": {"name": "r²SCAN on a slab", "program": "dft", "known_error": "In our r²SCAN tests on four faces of Fe and Ni, work functions were 0.25 to 1.0 eV too low, and Fe's mean surface energy matched measurement; other magnets' are untested."}, "notes": ["The slab was started in the crystal's magnetic order, and no other was tried at the face.", "The surface stress is rough: in our test on one face of a metal, it went from 0.8 to 1.9 N/m with the mesh and the thickness.", "The moments are sizes, for each element's outermost atoms, however deep those lie. Each is within a sphere whose radius is about 0.4 of its atom's shortest bond, so a change in that bond at the face changes the value by that alone.", "The cut breaks 27.4 Al–Al (2.70 to 3.15 Å), 27.4 Fe–Al (2.51 to 2.56 Å), 6.8 Fe–Fe (2.44 Å) and 6.8 Ti–Fe (3.23 Å) bonds per nm², for the two new faces together.", "The slab's two sides differ, so its energy and stress are their means, and any pair of numbers is in the order of the terminations.", "The slab is bare and stoichiometric. A learned potential (PET-OMat) chose its cut and starting positions, from which r²SCAN relaxed it, with its middle held. A reconstruction may have been missed, and no other thickness was tried.", "The remaining notes are on the crystal's structure and ground state.", "r²SCAN can give a metal moments that are too large, or that the real one lacks, and can choose the wrong order."], "values": {"mean_surface_energy_J_per_m2": 2.19, "work_function_eV": [4.04, 4.36], "mean_tensile_surface_stress_averaged_over_directions_N_per_m": 1.6, "outer_atoms_move_out_from_slab_middle_A": [{"Fe": -0.11}, {"Al": -0.02}], "moment_within_spheres_of_topmost_atoms_μB": [{"Fe": 2.86}, {"Fe": 2.61}], "their_moment_within_spheres_in_the_crystal_μB": [{"Fe": 2.15}, {"Fe": 2.16}]}, "structure": {"cell": {"a": 4.896, "b": 8.423, "c": 8.46}, "sites": [["Ti", "2a", 0, 0, 0], ["Fe", "4h", 0, 0.2584, 0.5], ["Fe", "8k", 0.25, 0.25, 0.25], ["Al", "4g", 0, 0.3275, 0], ["Al", "4i", 0, 0, 0.3402], ["Al", "4j", 0.5, 0, 0.1779]], "relaxed_in": "r²SCAN", "starting_structure": "a calculated one, made by putting other elements into a structure from the Materials Project or the Crystallography Open Database and relaxing it with the learned potential PET-OMat", "slab": {"atoms": 26, "thickness_A": 11.9, "surface_cell": {"a": 4.9, "b": 6.45, "gamma": 67.7}}}, "ground_state": {"method": "r²SCAN", "program": "dft", "energy_above_hull_meV_per_atom": 0, "magnetic_order": "ferromagnetic"}, "notes_on_the_results": {"notes": ["Another cut of this face gives 2.2 J/m²."]}, "run_times": {"this_property": ["The learned potential PET-OMat, first guess at the structure, which DFT may not use (13 atoms): 9 s on 4 vCPUs (Intel Xeon).", "The learned potential PET-OMat, screening and relaxations of candidate slabs, 3 runs (at most 96 atoms): from 68 s (1 face) to 3.2 min (12 faces) on 16 vCPUs (AMD EPYC), summing to 6.0 min.", "r²SCAN relaxation in a fixed cell, 4 runs (spin-polarised, cell with vacuum): from 89 s (39 atoms, 40 k-points, 5 steps) to 2.6 min (39 atoms, 36 k-points, 6 steps) on 16 vCPUs, summing to 7.8 min.", "r²SCAN single point, 8 runs (spin-polarised): from 1.7 min (52 atoms, 60 k-points, cell with vacuum) to 5.7 min (26 atoms, 660 k-points) on 16 vCPUs, summing to 22 min.", "Together these used 9.6 vCPU-hours.", "These runs were for 4 cuts of its faces together."]}}